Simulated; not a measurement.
{"formula": "CaRh2B2", "space_group": "Fddd", "property": "Seebeck coefficient against doping and temperature", "of": {"carriers": "holes"}, "method": {"name": "Boltzmann equation at a constant relaxation time, on HSE06's bands with spin–orbit coupling, as our own script fitted them to its levels and r²SCAN's", "program": "The DFT code and BoltzTraP2 26.3.1", "known_error": "In our tests on five undoped semimetals at 300 K, it had the wrong sign in two, and missed the measured coefficients by 8 to 79 μV/K, while it gave another, Fe₂VAl, a false gap of about 1 eV. In later tests with the DFT code on ScAs and WSi₂, whose bands overlap by over 1 eV, it had the right signs, and missed their small coefficients by up to 7 μV/K. Our only test on a doped crystal whose bands overlap by over 0.1 eV in r²SCAN was Cu₃SbSe₄, which is really a semiconductor, and there it missed measured coefficients by up to 370 μV/K."}, "notes": ["BoltzTraP2 interpolated the bands from 837 k-points that symmetry leaves distinct, and misses further points near the edges by about 9 meV.", "Each mass is that of one parabolic band with as many holes and the same conductivity or Seebeck coefficient. Those are of the holes alone, and count the undoped crystal's own among them.", "The values without an axis are for grains of all orientations side by side.", "While one sign of carrier conducts, the coefficient depends on how the relaxation time changes with energy, and not on its length. The second set of values has scattering in proportion to the density of states, which in doped crystals missed measurements by more, nearly always falling short, and sometimes had the wrong sign. Among undoped semimetals it had the measured sign in CoSi, NbP, NbAs, TaAs and ScAs, but on r²SCAN's bands not in Fe₂VAl.", "Doping only moves the Fermi level in the static crystal's bands, which is crude at 10²¹ per cm³. Phonon drag and polarons are left out, and whether the crystal can be so doped or so heated isn't calculated."], "caution": "Some of these results are doubtful; see the notes after them.", "values": {"net_doping_per_cm3": [1e+18, 1e+19, 1e+20, 1e+21], "seebeck_coefficient_microvolt_per_K": {"300 K": [3, 3, 3, 9], "600 K": [7, 8, 9, 22], "900 K": [13, 13, 15, 33]}, "seebeck_coefficient_with_scattering_by_density_of_states_microvolt_per_K": {"300 K": [6, 6, 7, 12], "600 K": [11, 11, 12, 19], "900 K": [17, 17, 18, 23]}, "seebeck_coefficient_by_axis_microvolt_per_K": {"a": {"300 K": [-19, -19, -20, -21], "600 K": [-33, -33, -34, -29], "900 K": [-44, -44, -44, -34]}, "b": {"300 K": [9, 9, 9, 13], "600 K": [20, 20, 21, 28], "900 K": [32, 32, 33, 42]}, "c": {"300 K": [27, 27, 27, 27], "600 K": [48, 48, 50, 54], "900 K": [62, 62, 64, 75]}}, "conductivity_over_relaxation_time_1e18_per_ohm_m_s": {"300 K": [99, 99, 100, 110], "600 K": [100, 100, 100, 110], "900 K": [110, 110, 110, 120]}, "conductivity_over_relaxation_time_by_axis_1e18_per_ohm_m_s": {"a": {"300 K": [110, 110, 100, 74], "600 K": [110, 110, 100, 79], "900 K": [110, 110, 110, 86]}, "b": {"300 K": [130, 130, 130, 150], "600 K": [130, 130, 140, 160], "900 K": [140, 140, 140, 170]}, "c": {"300 K": [60, 60, 63, 94], "600 K": [64, 65, 67, 99], "900 K": [72, 73, 75, 110]}}, "undoped_seebeck_coefficient_microvolt_per_K": {"300 K": 3, "600 K": 7, "900 K": 13}, "undoped_seebeck_coefficient_with_scattering_by_density_of_states_microvolt_per_K": {"300 K": 6, "600 K": 11, "900 K": 17}, "undoped_seebeck_coefficient_by_axis_microvolt_per_K": {"a": {"300 K": -19, "600 K": -33, "900 K": -44}, "b": {"300 K": 9, "600 K": 20, "900 K": 32}, "c": {"300 K": 27, "600 K": 48, "900 K": 62}}, "undoped_conductivity_over_relaxation_time_1e18_per_ohm_m_s": {"300 K": 99, "600 K": 100, "900 K": 110}, "undoped_conductivity_over_relaxation_time_by_axis_1e18_per_ohm_m_s": {"a": {"300 K": 110, "600 K": 110, "900 K": 110}, "b": {"300 K": 130, "600 K": 130, "900 K": 140}, "c": {"300 K": 60, "600 K": 64, "900 K": 72}}, "undoped_carriers_of_each_sign_per_cm3": {"300 K": 6.9e+20, "600 K": 7.3e+20, "900 K": 8.1e+20}, "fermi_level_below_the_valence_band_top_eV": {"300 K": [0.25, 0.25, 0.26, 0.37], "600 K": [0.25, 0.25, 0.26, 0.37], "900 K": [0.25, 0.25, 0.26, 0.37]}, "conductivity_mass_in_electron_masses": {"300 K": [0.38, 0.38, 0.38, 0.43], "600 K": [0.38, 0.38, 0.39, 0.43], "900 K": [0.4, 0.4, 0.4, 0.43]}, "seebeck_mass_in_electron_masses": {"300 K": [0.86, 0.86, 0.88, 1.1], "600 K": [0.95, 0.95, 0.96, 1.1], "900 K": [1.0, 1.0, 1.0, 1.2]}, "highest_power_factor_over_relaxation_time_1e10_W_per_m_K2_s": {"300 K": 0.93, "600 K": 5.6, "900 K": 13}, "doping_at_that_power_factor_per_cm3": {"300 K": 1e+21, "600 K": 1e+21, "900 K": 1e+21}, "seebeck_coefficient_at_that_power_factor_microvolt_per_K": {"300 K": 9, "600 K": 22, "900 K": 33}, "overlap_of_these_bands_eV": 0.66}, "structure": {"origin_choice": 2, "cell": {"a": 5.922, "b": 9.225, "c": 10.515}, "sites": [["Ca", "8a", 0.125, 0.125, 0.125], ["Rh", "16g", 0.125, 0.125, 0.4946], ["B", "16f", 0.125, 0.4489, 0.125]], "relaxed_in": "r²SCAN", "starting_structure": "a measured one from the Crystallography Open Database"}, "ground_state": {"method": "r²SCAN", "program": "dft", "energy_above_hull_meV_per_atom": 0, "magnetic_order": "none"}, "notes_on_the_results": {"notes": ["The bands are r²SCAN's, corrected by a fit to HSE06's own levels at 77 k-points. Near the edges the fit misses a point that is left out of it by about 14 meV, on average.", "The bands have an overlap of 0.66 eV, against an overlap of 0.56 eV in r²SCAN with spin–orbit coupling. A narrow gap or an overlap can change much with the method, and these results with it. HSE06 was made self-consistent on a thin k-mesh, which can widen a narrow gap by about 0.05 eV.", "Within 0.3 eV of their top, the valence bands have maxima at a point near k = (0.13, 0.49, 0.13) (4 valleys). Here k is in the reciprocal axes of the conventional cell. Valleys with a barrier of under 15 meV between them count as one.", "If the real crystal has a gap, even HSE06 may leave it too narrow or closed, since the structure was relaxed without one, which can move the bonds that set it.", "The undoped crystal's own electrons and holes change the coefficient by 10 μV/K or more up to 10²¹ per cm³ at 300 K, up to 10²¹ at 600 K and up to 10²¹ at 900 K, and the second set's often at heavier doping and lower temperature too. Those values hang on the overlap, and on giving electrons and holes the same relaxation time.", "The undoped values hang on the overlap, and the coefficient above all on the assumption that electrons and holes have the same relaxation time.", "The highest power factor is sought among the dopings of 10¹⁷ to 10²¹ per cm³ that give the coefficient the carriers' own sign, and leave the Fermi level within 0.5 eV of the overlap. At 300, 600 and 900 K it is still rising at one of those limits. At 300, 600 and 900 K its coefficient is under 100 μV/K in size, so the carriers' own conduction of heat would leave a poor thermoelectric."]}, "run_times": {"this_property": ["r²SCAN+SOC single point with band energies, 12 runs (10 atoms, 360 k-points): from 14 s (bands at 8 k-points) to 32 s (bands at 131 k-points) on 16 vCPUs (AMD EPYC), summing to 4.6 min.", "Gaussian-process model of a hybrid's correction to the bands, 5 runs: 1 to 2 s each on 4 vCPUs (AMD EPYC), summing to 9 s.", "HSE06+SOC single point with band energies, 4 runs (10 atoms, 3×3×3 k-mesh, light settings): from 4.2 min (bands at 16 k-points) to 5.8 min (bands at 21 k-points) on 16 vCPUs (AMD EPYC), summing to 21 min.", "BoltzTraP2, band interpolation and Boltzmann transport (10 atoms, 8 bands, 837 irreducible k-points): 29 s on 4 vCPUs (AMD EPYC).", "BoltzTraP2, band interpolation and search for valleys (10 atoms, 8 bands, 837 irreducible k-points): 25 s on 4 vCPUs (AMD EPYC).", "Together these used 6.8 vCPU-hours."]}}